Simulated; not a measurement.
{"formula": "CaS", "space_group": "P6_3/mmc", "property": "refractive index and optical absorption", "method": {"name": "r²SCAN by independent particles, moved to HSE06's gap, without excitons, local fields, phonons or spin–orbit coupling", "program": "dft", "known_error": "In our tests on 54 crystals with direct gaps over 1.2 eV, it missed the refractive index measured below the gap by 3% on average, while Abbe numbers were about a quarter too high, and absorption near the edge was often only half the measured."}, "notes": ["The onsets share the error of HSE06's gap. In our tests on 150 semiconductors to which it gave 1 to 4 eV, HSE06 missed the measured gap by 0.3 eV on average, and was up to about 1 eV too narrow in ionic ones.", "The remaining notes are on the crystal's structure and ground state.", "The gap in r²SCAN is typically 20 to 30% too narrow, by our tests."], "values": {"refractive_index_at_long_wavelengths": 2.11, "electronic_permittivity": 4.44, "refractive_index_at_589_nm": 2.18, "refractive_index_at_589_nm_by_polarisation": {"across c": 2.17, "along c": 2.2}, "birefringence_at_long_wavelengths": 0.034, "birefringence_at_589_nm": 0.034, "abbe_number": 21, "onset_of_direct_absorption_at_1_per_μm_eV": 4.32, "onset_above_band_gap_eV": 0.65, "onset_of_direct_absorption_at_10_per_μm_eV": 4.55, "direct_absorption_at_589_nm_per_μm": 0, "efficiency_of_an_ideal_solar_cell_0.5_μm_thick_by_direct_absorption_percent": 0.0}, "structure": {"cell": {"a": 3.959, "c": 6.896}, "sites": [["Ca", "2a", 0, 0, 0], ["S", "2c", "1/3", "2/3", 0.25]], "relaxed_in": "r²SCAN", "starting_structure": "a calculated one from the Alexandria database"}, "ground_state": {"method": "r²SCAN", "program": "dft", "energy_above_hull_meV_per_atom": 96, "magnetic_order": "none"}, "notes_on_the_results": {"notes": ["Every transition is moved up by 0.73 eV, which makes the least direct gap 3.98 eV, as in HSE06. The band gap in HSE06 is 3.67 eV, and without phonons nothing is absorbed between the two.", "The transition across r²SCAN's least direct gap, at Γ, is weak: its Kane energy 2|p|²/m is 0.39 eV, as a mean over polarisations (0.58 across c and 0.00 along c). That is summed over the 2 transitions within about 0.03 eV of the lowest. The first transition at that point whose mean Kane energy is 1 eV or more lies 0.37 eV higher.", "Direct absorption that is under 1 per μm, but can still matter in a thick piece, begins at the least direct gap of 3.98 eV.", "The polarisations' onsets lie close together: their spread, from where one reaches 1 per μm to where all do, is 0.06 eV.", "Up to 11 eV, the mean ε₂, smoothed by 0.1 eV, has peaks of 7.5 at 6.4 eV and 7.8 at 7.8 eV.", "The remaining notes are on the crystal's structure and ground state.", "The crystal lies 96 meV per atom above another structure of this formula, a measured one (COD 9008606) in space group Fm-3m."]}, "run_times": {"this_property": ["HSE06 single point with band energies (4 atoms, 75 k-points, bands at 1 k-point): 8 s on 16 vCPUs (AMD EPYC).", "r²SCAN single point with independent-particle optics (4 atoms, 196 k-points, 45 bands, k·p interpolation between the k-points): 12 s on 4 vCPUs (AMD EPYC).", "r²SCAN single point with independent-particle optics (4 atoms, 196 k-points, 1 k-point for the optics, 19 empty bands): 3 s on 4 vCPUs (AMD EPYC).", "Together these used 3.1 vCPU-minutes."]}}